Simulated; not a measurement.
{"formula": "CrNiRh2", "space_group": "I4/mmm", "property": "relaxed structure and formation energy", "method": {"name": "r²SCAN", "program": "dft", "known_error": "On magnetic metals in our tests, it missed measured formation enthalpies by 0.08 eV per atom and volumes by 2% on average. Its competing phases and elements may have used any of our builds. Put on one zero, their energies agreed within 0.13 meV per atom in nine of ten, but about one magnetic run in fifty ended in another state."}, "notes": ["A learned potential took the relaxation's first steps, and DFT finished it. No distortion of lower symmetry was looked for, except any that an order of spins or orbitals brings, so the crystal may be unstable against one.", "The hull is built from a list of measured and predicted phases of these elements, in the same method. Most of those were relaxed by a learned potential and then loosely by DFT, which in a few left the potential's cell as it was.", "In our tests the cohesive energies of 22 transition metals missed by 0.4 eV per atom on average, and a compound carries its elements' errors in proportion.", "The states at the Fermi level are averaged over about 0.1 eV.", "The formation energy is relative to antiferromagnetic bcc Cr, ferromagnetic fcc Ni and fcc Rh.", "Our list of phases has no other structure of this formula, so none was compared.", "r²SCAN puts the magnetic metals Cr, Fe and Co too low in energy beside many of their compounds, so one that has been made can seem unstable, most of all where that element is among its competing phases. In our tests, the formation energies of CoSb, Co₂P, Zr₂Co, HfCo₂, FeGe, FeSi and Cr₃Si lay about 0.1 to 0.2 eV per atom above measured ones, but those of Pt's alloys with Cr or Fe (CrPt₃, FePt, FePt₃ and Fe₃Pt) lay about as far below.", "r²SCAN can give a metal moments that are too large, or that the real one lacks, and can choose the wrong order."], "caution": "Some of these results are doubtful; see the notes after them.", "structure": {"cell": {"a": 3.772, "c": 7.216}, "sites": [["Cr", "2a", 0, 0, 0], ["Ni", "2b", 0, 0, 0.5], ["Rh", "4d", 0, 0.5, 0.25]], "relaxed_in": "r²SCAN", "before_relaxation": {"source": "a calculated one from the Alexandria database", "space_group": "I4/mmm", "cell": {"a": 3.787, "c": 7.133}, "sites": [["Cr", "2a", 0, 0, 0], ["Ni", "2b", 0, 0, 0.5], ["Rh", "4d", 0, 0.5, 0.25]]}}, "values": {"formation_energy_eV_per_atom": -0.056, "energy_above_hull_meV_per_atom": 59, "cohesive_energy_eV_per_atom": 4.81, "band_gap_eV": 0.0, "states_at_fermi_level_per_eV_per_atom": 1.06, "unenhanced_sommerfeld_coefficient_mJ_per_K2_per_mol_of_atoms": 2.51, "density_g_per_cm3": 10.24, "volume_Å3_per_atom": 12.84, "magnetic_order": "antiferromagnetic", "kind_of_order_is_decided_in_this_method": false, "net_moment_μB_per_formula_unit": 0.0, "dimensions_of_bonding": 3, "is_polar": false, "nearest_neighbours_Å": {"Cr–Rh": 2.61, "Ni–Rh": 2.61}, "neighbours": {"Cr": "8 Rh at 2.61 Å and 4 Ni at 2.67 Å [cuboctahedron]", "Ni": "8 Rh at 2.61 Å and 4 Cr at 2.67 Å [cuboctahedron]", "Rh": "4 Cr at 2.61 Å, 4 Ni at 2.61 Å and 4 Rh at 2.67 Å [cuboctahedron]"}, "shortest_distances_of_other_pairs_Å": {"Cr–Cr": 3.77, "Ni–Ni": 3.77}, "lowest_mixture_of_other_formulas": [{"formula": "CrRh3", "space_group": "Pm-3m", "share_of_atoms": 0.5, "formation_energy_eV_per_atom": -0.155, "structure_is_from": "the Materials Project"}, {"formula": "CrRh", "space_group": "P4/mmm", "share_of_atoms": 0.25, "formation_energy_eV_per_atom": -0.15, "structure_is_by_analogy": true}, {"formula": "Ni", "share_of_atoms": 0.25}], "energy_above_that_mixture_meV_per_atom": 59}, "notes_on_the_results": {"notes": ["The magnetic order is undecided, since the lowest states are too close to rank with confidence."]}, "run_times": {"relaxation_and_ground_state": ["The learned potential PET-OMat, first guess at the structure, which DFT may not use (4 atoms): 8 s on 4 vCPUs (AMD EPYC).", "r²SCAN single point, 13 runs: from 6 s (4 atoms, 200 k-points, spin-polarised) to 62 s (16 atoms, 200 k-points, spin-polarised, light settings) on 4 vCPUs (Intel Xeon), summing to 4.3 min.", "r²SCAN single point, 2 runs (spin-polarised): 9 s (16 atoms, 256 k-points, light settings) and 33 s (8 atoms, 2,400 k-points) on 16 vCPUs.", "r²SCAN relaxation (4 atoms, 800 k-points, spin-polarised, 4 steps): 89 s on 4 vCPUs (Intel Xeon).", "r²SCAN relaxation, 4 runs (spin-polarised): from 13 s (8 atoms, 392 k-points, 5 steps) to 61 s (8 atoms, 2,400 k-points, 4 steps) on 16 vCPUs (Intel Xeon), summing to 2.0 min.", "r²SCAN single point with band energies (8 atoms, 2,400 k-points, bands at 332 k-points, spin-polarised): 91 s on 16 vCPUs (Intel Xeon).", "Together these used 92 vCPU-minutes."]}}